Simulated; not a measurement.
{"formula": "LaMnSi2", "space_group": "Cmcm", "property": "surface energy and work function", "of": {"face": "(0 1 0)", "terminations": ["half a plane of La, with Si at 1.17 Å beneath it as cut", "half a plane of La, with Si at 1.30 Å beneath it as cut"]}, "method": {"name": "r²SCAN on a slab", "program": "dft", "known_error": "In our r²SCAN tests on four faces of Fe and Ni, work functions were 0.25 to 1.0 eV too low, and Fe's mean surface energy matched measurement; other magnets' are untested."}, "notes": ["The slab was started in the crystal's magnetic order, and no other was tried at the face.", "The surface stress is rough: in our test on one face of a metal, it went from 0.8 to 1.9 N/m with the mesh and the thickness.", "The moments are sizes, for each element's outermost atoms, however deep those lie. Each is within a sphere whose radius is about 0.4 of its atom's shortest bond, so a change in that bond at the face changes the value by that alone.", "The cut leaves half of one plane on each side, and a face that ends in a whole plane can have very different values.", "The cut breaks 28.2 La–Si (3.17 to 3.25 Å), 11.3 La–Mn (3.37 to 3.42 Å) and 5.6 Si–Si (2.47 Å) bonds per nm², for the two new faces together.", "The slab's two sides differ, so its energy and stress are their means, and any pair of numbers is in the order of the terminations.", "The slab is bare and stoichiometric. A learned potential (PET-OMat) chose its cut and starting positions, from which r²SCAN relaxed it, with its middle held. A reconstruction may have been missed, and no other thickness was tried.", "The remaining notes are on the crystal's structure and ground state.", "r²SCAN can give a metal moments that are too large, or that the real one lacks, and can choose the wrong order."], "structure": {"cell": {"a": 4.268, "b": 17.694, "c": 4.159}, "sites": [["La", "4c", 0, 0.0995, 0.25], ["Mn", "4c", 0, 0.7508, 0.25], ["Si", "4c", 0, 0.3272, 0.25], ["Si", "4c", 0, 0.4668, 0.25]], "relaxed_in": "r²SCAN", "starting_structure": "a measured one from the Crystallography Open Database", "slab": {"atoms": 32, "thickness_A": 17.7, "surface_cell": {"a": 4.27, "b": 8.32, "gamma": 90.0}}}, "values": {"mean_surface_energy_J_per_m2": 1.28, "work_function_eV": [2.29, 2.53], "mean_tensile_surface_stress_averaged_over_directions_N_per_m": 0.8, "outer_atoms_move_out_from_slab_middle_A": [{"La": -0.23}, {"La": -0.28}], "moment_within_spheres_of_topmost_atoms_μB": [{"Mn": 3.51}, {"Mn": {"least": 3.43, "greatest": 3.8}}], "their_moment_within_spheres_in_the_crystal_μB": [{"Mn": 3.5}, {"Mn": 3.5}]}, "ground_state": {"method": "r²SCAN", "program": "dft", "energy_above_hull_meV_per_atom": 0, "magnetic_order": "antiferromagnetic"}, "notes_on_the_results": {"notes": ["Another cut of this face gives 1.47 J/m², as the mean of its two sides."]}, "run_times": {"this_property": ["The learned potential PET-OMat, first guess at the structure, which DFT may not use (16 atoms): 11 s on 4 vCPUs (Intel Xeon).", "The learned potential PET-OMat, screening and relaxations of candidate slabs, 3 runs (at most 96 atoms): from 46 s (1 face) to 2.3 min (14 faces) on 16 vCPUs, summing to 4.2 min.", "r²SCAN relaxation in a fixed cell (64 atoms, 18 k-points, spin-polarised, cell with vacuum, 5 steps): 7 s on one H100 GPU.", "r²SCAN relaxation in a fixed cell, 3 runs (spin-polarised, cell with vacuum): from 46 s (16 atoms, 81 k-points, 4 steps) to 2.3 min (48 atoms, 27 k-points, 5 steps) on 16 vCPUs (AMD EPYC), summing to 4.3 min.", "r²SCAN single point, 6 runs (spin-polarised): from 46 s (16 atoms, 169 k-points, cell with vacuum) to 4.3 min (48 atoms, 52 k-points, cell with vacuum) on 16 vCPUs (AMD EPYC), summing to 9.4 min.", "r²SCAN single point, 2 runs (16 atoms, spin-polarised): 2.0 min (624 k-points) and 2.1 min (676 k-points) on 4 vCPUs (Intel Xeon 6975P-C).", "Together these used 5.1 vCPU-hours and 7 s of an H100.", "These runs were for 4 cuts of its faces together."]}}